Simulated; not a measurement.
{"material": "amorphous TaYO₄ on 4H-SiC", "family": "amorphous insulators on GaN and silicon carbide", "design": {"channel": "4H-SiC", "host": "Y", "guest": "Ta", "share": 0.5, "nitrogen": 0}, "what": "one periodic stack of amorphous TaYO₄ and 4H-SiC(0001), with two interfaces", "formula": "Ta15Y15C120H24O72Si120", "method": "Quenched from the melt with the learned potential PET-MAD, and partly relaxed in r²SCAN with the channel's inner planes held. The barriers use this stack's line-up, HSE06 edges for the channel, and dielectric-dependent PBE0 edges for the vibrating glass. The channel is two mirrored halves, whose backs are capped with hydrogen and face each other across a gap.", "check_against_measurements": {"summary": "Barriers for holes were compared with 18 photoemission values from three groups, mostly of simple oxides on GaN. A change of insulator within one group's values was 0.63 eV off, against 1.03 eV for predicting no change, but among the metal oxides alone it was hardly better than predicting no change. Barriers for electrons failed the same check (1.6 eV off, no better than no change), and oxynitrides, the interface's own dipole and the other properties are unchecked.", "properties": {"barrier for holes": {"bar": "missed, with an error in a change of 0.63 eV, where 0.5 was allowed and predicting no change gives 1.03", "least_change_taken_as_resolved": "0.65 eV"}}, "failed": {"barrier for electrons": "an error in a change of 1.63 eV, against a bar of 0.50 and 1.60 for predicting no change"}}, "known_limit": "Against 12 measured cases on GaN and SiC, ten of this method's conduction edges were within about 0.8 eV, as often high as low. MgO's was about 3 eV too low, and that of an oxide of Al and Ti 1.5 eV too high. So a change in the barrier for electrons between insulators was no better than predicting none.", "caveats": ["By our own rule, a cell is partly crystallised if its cations' strongest Bragg peak is over half a perfect crystal's. Glassy ones have 0.15 to 0.4 of it, and some lie between.", "The hybrid's gaps of these glasses can miss those of real films by about 2 eV either way. Silica's is 9.9 eV against a measured 8.9 (Afanas'ev and Stesmans, 2000), and MgO's barriers on GaN are 2.3 eV for holes and 0.1 for electrons, against a measured 1.2 and 2.8 (Supardan and colleagues, 2019)."], "quench_ps": 13.8, "partly_crystallised": false, "strongest_bragg_peak_of_the_cations": 0.327, "barriers_ev": {"electrons": 0.447, "holes": 2.344}, "r2scan_gap_at_one_k_point_ev": 2.606, "largest_force_left_ev_angstrom": 0.093, "structure_from_learned_potential": {"lattice_angstrom": [[9.228, 5.328, 0.0], [-9.228, 5.328, 0.0], [0.0, 0.0, 44.607]], "sites_fractional": [["Si", 0.9998, 0.5025, 0.6151], ["Si", 0.1686, 0.8379, 0.6151], ["Si", 0.9995, 0.0055, 0.6151], ["Si", 0.1644, 0.3379, 0.6157], ["Si", 0.3346, 0.67, 0.615], ["Si", 0.3357, 0.1751, 0.6152], ["Si", 0.5032, 0.5038, 0.6115], ["Si", 0.6664, 0.8353, 0.6141], ["Si", 0.5024, 0.0025, 0.6148], ["Si", 0.6652, 0.3382, 0.6139], ["Si", 0.8384, 0.6759, 0.6143], ["Si", 0.8319, 0.1715, 0.6139], ["C", 0.1669, 0.6694, 0.6013], ["C", 0.3347, 0.005, 0.6013], ["C", 0.1668, 0.1714, 0.6013], ["C", 0.3331, 0.5029, 0.6006], ["C", 0.5, 0.8349, 0.6001], ["C", 0.5001, 0.3359, 0.5989], ["C", 0.6704, 0.6719, 0.5994], ["C", 0.8328, 0.004, 0.6007], ["C", 0.6665, 0.1712, 0.6002], ["C", 0.8349, 0.5051, 0.6011], ["C", 0.0043, 0.8411, 0.6002], ["C", 0.9991, 0.3372, 0.6003], ["Si", 0.1666, 0.6671, 0.5584], ["Si", 0.3333, 0.0009, 0.5585], ["Si", 0.1667, 0.1673, 0.5585], ["Si", 0.3328, 0.5003, 0.5581], ["Si", 0.4997, 0.8333, 0.558], ["Si", 0.4996, 0.333, 0.5573], ["Si", 0.6676, 0.6678, 0.5575], ["Si", 0.8333, 0.0007, 0.5581], ["Si", 0.6665, 0.1673, 0.558], ["Si", 0.8338, 0.5009, 0.5582], ["Si", 0.0011, 0.8351, 0.558], ["Si", 0.9999, 0.334, 0.558], ["C", 0.1667, 0.5, 0.5439], ["C", 0.3333, 0.8333, 0.5439], ["C", 0.1667, 1.0, 0.5439], ["C", 0.3333, 0.3333, 0.5439], ["C", 0.5, 0.6667, 0.5439], ["C", 0.5, 0.1667, 0.5439], ["C", 0.6667, 0.5, 0.5439], ["C", 0.8333, 0.8333, 0.5439], ["C", 0.6667, 1.0, 0.5439], ["C", 0.8333, 0.3333, 0.5439], ["C", 0.0, 0.6667, 0.5439], ["C", 0.0, 0.1667, 0.5439], ["Si", 0.1667, 0.5, 0.5015], ["Si", 0.3333, 0.8333, 0.5015], ["Si", 0.1667, 1.0, 0.5015], ["Si", 0.3333, 0.3333, 0.5015], ["Si", 0.5, 0.6667, 0.5015], ["Si", 0.5, 0.1667, 0.5015], ["Si", 0.6667, 0.5, 0.5015], ["Si", 0.8333, 0.8333, 0.5015], ["Si", 0.6667, 1.0, 0.5015], ["Si", 0.8333, 0.3333, 0.5015], ["Si", 0.0, 0.6667, 0.5015], ["Si", 0.0, 0.1667, 0.5015], ["C", 0.1667, 0.6667, 0.4873], ["C", 0.3333, 0.0, 0.4873], ["C", 0.1667, 0.1667, 0.4873], ["C", 0.3333, 0.5, 0.4873], ["C", 0.5, 0.8333, 0.4873], ["C", 0.5, 0.3333, 0.4873], ["C", 0.6667, 0.6667, 0.4873], ["C", 0.8333, 0.0, 0.4873], ["C", 0.6667, 0.1667, 0.4873], ["C", 0.8333, 0.5, 0.4873], ["C", 0.0, 0.8333, 0.4873], ["C", 0.0, 0.3333, 0.4873], ["Si", 0.1667, 0.6667, 0.445], ["Si", 0.3333, 0.0, 0.445], ["Si", 0.1667, 0.1667, 0.445], ["Si", 0.3333, 0.5, 0.445], ["Si", 0.5, 0.8333, 0.445], ["Si", 0.5, 0.3333, 0.445], ["Si", 0.6667, 0.6667, 0.445], ["Si", 0.8333, 0.0, 0.445], ["Si", 0.6667, 0.1667, 0.445], ["Si", 0.8333, 0.5, 0.445], ["Si", 0.0, 0.8333, 0.445], ["Si", 0.0, 0.3333, 0.445], ["C", 1.0, 0.5, 0.431], ["C", 0.1667, 0.8333, 0.431], ["C", 0.0, 0.0, 0.431], ["C", 0.1667, 0.3333, 0.431], ["C", 0.3333, 0.6667, 0.431], ["C", 0.3333, 0.1667, 0.431], ["C", 0.5, 0.5, 0.431], ["C", 0.6667, 0.8333, 0.431], ["C", 0.5, 1.0, 0.431], ["C", 0.6667, 0.3333, 0.431], ["C", 0.8333, 0.6667, 0.431], ["C", 0.8333, 0.1667, 0.431], ["Si", 1.0, 0.5, 0.3886], ["Si", 0.1667, 0.8333, 0.3886], ["Si", 0.0, 0.0, 0.3886], ["Si", 0.1667, 0.3333, 0.3886], ["Si", 0.3333, 0.6667, 0.3886], ["Si", 0.3333, 0.1667, 0.3886], ["Si", 0.5, 0.5, 0.3886], ["Si", 0.6667, 0.8333, 0.3886], ["Si", 0.5, 1.0, 0.3886], ["Si", 0.6667, 0.3333, 0.3886], ["Si", 0.8333, 0.6667, 0.3886], ["Si", 0.8333, 0.1667, 0.3886], ["C", 0.1667, 0.6667, 0.3744], ["C", 0.3333, 0.0, 0.3744], ["C", 0.1667, 0.1667, 0.3744], ["C", 0.3333, 0.5, 0.3744], ["C", 0.5, 0.8333, 0.3744], ["C", 0.5, 0.3333, 0.3744], ["C", 0.6667, 0.6667, 0.3744], ["C", 0.8333, 0.0, 0.3744], ["C", 0.6667, 0.1667, 0.3744], ["C", 0.8333, 0.5, 0.3744], ["C", 0.0, 0.8333, 0.3744], ["C", 0.0, 0.3333, 0.3744], ["H", 0.1667, 0.6667, 0.3504], ["H", 0.3333, 0.0, 0.3504], ["H", 0.1667, 0.1667, 0.3504], ["H", 0.3333, 0.5, 0.3504], ["H", 0.5, 0.8333, 0.3504], ["H", 0.5, 0.3333, 0.3504], ["H", 0.6667, 0.6667, 0.3504], ["H", 0.8333, 0.0, 0.3504], ["H", 0.6667, 0.1667, 0.3504], ["H", 0.8333, 0.5, 0.3504], ["H", 0.0, 0.8333, 0.3504], ["H", 0.0, 0.3333, 0.3504], ["Si", 0.0013, 0.4994, 0.0002], ["Si", 0.1669, 0.8375, 0.0019], ["Si", 0.9974, 0.9991, 0.9988], ["Si", 0.1626, 0.3307, 0.9989], ["Si", 0.3326, 0.6671, 0.0009], ["Si", 0.3322, 0.1681, 0.9989], ["Si", 0.5047, 0.5027, 0.999], ["Si", 0.6662, 0.8359, 0.9974], ["Si", 0.4953, 0.9992, 0.9995], ["Si", 0.6671, 0.3362, 0.9993], ["Si", 0.8336, 0.6655, 0.002], ["Si", 0.8297, 0.1674, 0.9998], ["C", 0.1663, 0.6677, 0.0143], ["C", 0.3332, 0.0031, 0.0145], ["C", 0.1644, 0.1659, 0.0134], ["C", 0.3337, 0.4993, 0.0123], ["C", 0.4993, 0.8341, 0.0135], ["C", 0.5, 0.3351, 0.0136], ["C", 0.6667, 0.669, 0.0136], ["C", 0.8319, 0.0002, 0.0134], ["C", 0.6621, 0.1666, 0.0131], ["C", 0.8348, 0.4988, 0.0145], ["C", 0.9991, 0.8346, 0.0144], ["C", 0.9996, 0.3337, 0.0141], ["Si", 0.1665, 0.6666, 0.0567], ["Si", 0.3338, 0.0011, 0.0566], ["Si", 0.1659, 0.1664, 0.0559], ["Si", 0.3336, 0.4996, 0.0559], ["Si", 0.5004, 0.8338, 0.0561], ["Si", 0.5, 0.3337, 0.056], ["Si", 0.6663, 0.6673, 0.0561], ["Si", 0.8331, 0.9998, 0.0558], ["Si", 0.6654, 0.1665, 0.056], ["Si", 0.8336, 0.4993, 0.0567], ["Si", 0.9998, 0.8341, 0.0567], ["Si", 0.0, 0.3332, 0.0563], ["C", 0.1667, 0.5, 0.0704], ["C", 0.3333, 0.8333, 0.0704], ["C", 0.1667, 1.0, 0.0704], ["C", 0.3333, 0.3333, 0.0704], ["C", 0.5, 0.6667, 0.0704], ["C", 0.5, 0.1667, 0.0704], ["C", 0.6667, 0.5, 0.0704], ["C", 0.8333, 0.8333, 0.0704], ["C", 0.6667, 1.0, 0.0704], ["C", 0.8333, 0.3333, 0.0704], ["C", 0.0, 0.6667, 0.0704], ["C", 0.0, 0.1667, 0.0704], ["Si", 0.1667, 0.5, 0.1129], ["Si", 0.3333, 0.8333, 0.1129], ["Si", 0.1667, 1.0, 0.1129], ["Si", 0.3333, 0.3333, 0.1129], ["Si", 0.5, 0.6667, 0.1129], ["Si", 0.5, 0.1667, 0.1129], ["Si", 0.6667, 0.5, 0.1129], ["Si", 0.8333, 0.8333, 0.1129], ["Si", 0.6667, 1.0, 0.1129], ["Si", 0.8333, 0.3333, 0.1129], ["Si", 0.0, 0.6667, 0.1129], ["Si", 0.0, 0.1667, 0.1129], ["C", 0.1667, 0.6667, 0.127], ["C", 0.3333, 0.0, 0.127], ["C", 0.1667, 0.1667, 0.127], ["C", 0.3333, 0.5, 0.127], ["C", 0.5, 0.8333, 0.127], ["C", 0.5, 0.3333, 0.127], ["C", 0.6667, 0.6667, 0.127], ["C", 0.8333, 0.0, 0.127], ["C", 0.6667, 0.1667, 0.127], ["C", 0.8333, 0.5, 0.127], ["C", 0.0, 0.8333, 0.127], ["C", 0.0, 0.3333, 0.127], ["Si", 0.1667, 0.6667, 0.1693], ["Si", 0.3333, 0.0, 0.1693], ["Si", 0.1667, 0.1667, 0.1693], ["Si", 0.3333, 0.5, 0.1693], ["Si", 0.5, 0.8333, 0.1693], ["Si", 0.5, 0.3333, 0.1693], ["Si", 0.6667, 0.6667, 0.1693], ["Si", 0.8333, 0.0, 0.1693], ["Si", 0.6667, 0.1667, 0.1693], ["Si", 0.8333, 0.5, 0.1693], ["Si", 0.0, 0.8333, 0.1693], ["Si", 0.0, 0.3333, 0.1693], ["C", 1.0, 0.5, 0.1833], ["C", 0.1667, 0.8333, 0.1833], ["C", 0.0, 0.0, 0.1833], ["C", 0.1667, 0.3333, 0.1833], ["C", 0.3333, 0.6667, 0.1833], ["C", 0.3333, 0.1667, 0.1833], ["C", 0.5, 0.5, 0.1833], ["C", 0.6667, 0.8333, 0.1833], ["C", 0.5, 1.0, 0.1833], ["C", 0.6667, 0.3333, 0.1833], ["C", 0.8333, 0.6667, 0.1833], ["C", 0.8333, 0.1667, 0.1833], ["Si", 1.0, 0.5, 0.2258], ["Si", 0.1667, 0.8333, 0.2258], ["Si", 0.0, 0.0, 0.2258], ["Si", 0.1667, 0.3333, 0.2258], ["Si", 0.3333, 0.6667, 0.2258], ["Si", 0.3333, 0.1667, 0.2258], ["Si", 0.5, 0.5, 0.2258], ["Si", 0.6667, 0.8333, 0.2258], ["Si", 0.5, 1.0, 0.2258], ["Si", 0.6667, 0.3333, 0.2258], ["Si", 0.8333, 0.6667, 0.2258], ["Si", 0.8333, 0.1667, 0.2258], ["C", 0.1667, 0.6667, 0.2399], ["C", 0.3333, 0.0, 0.2399], ["C", 0.1667, 0.1667, 0.2399], ["C", 0.3333, 0.5, 0.2399], ["C", 0.5, 0.8333, 0.2399], ["C", 0.5, 0.3333, 0.2399], ["C", 0.6667, 0.6667, 0.2399], ["C", 0.8333, 0.0, 0.2399], ["C", 0.6667, 0.1667, 0.2399], ["C", 0.8333, 0.5, 0.2399], ["C", 0.0, 0.8333, 0.2399], ["C", 0.0, 0.3333, 0.2399], ["H", 0.1667, 0.6667, 0.2639], ["H", 0.3333, 0.0, 0.2639], ["H", 0.1667, 0.1667, 0.2639], ["H", 0.3333, 0.5, 0.2639], ["H", 0.5, 0.8333, 0.2639], ["H", 0.5, 0.3333, 0.2639], ["H", 0.6667, 0.6667, 0.2639], ["H", 0.8333, 0.0, 0.2639], ["H", 0.6667, 0.1667, 0.2639], ["H", 0.8333, 0.5, 0.2639], ["H", 0.0, 0.8333, 0.2639], ["H", 0.0, 0.3333, 0.2639], ["O", 0.0527, 0.9475, 0.8925], ["Y", 0.6092, 0.2458, 0.7461], ["Y", 0.9535, 0.1454, 0.9331], ["O", 0.8005, 0.0173, 0.897], ["Ta", 0.9956, 0.8407, 0.6802], ["Ta", 0.0202, 0.5038, 0.9208], ["O", 0.9936, 0.9899, 0.9616], ["Ta", 0.0323, 0.4933, 0.7573], ["O", 0.172, 0.8439, 0.965], ["O", 0.3893, 0.4261, 0.6972], ["O", 0.1707, 0.4381, 0.7708], ["Y", 0.389, 0.0415, 0.6837], ["O", 0.6585, 0.8367, 0.9614], ["O", 0.9773, 0.421, 0.8035], ["O", 0.5715, 0.1204, 0.8592], ["O", 0.1497, 0.3376, 0.6518], ["O", 0.7574, 0.7962, 0.7837], ["O", 0.6512, 0.2351, 0.7971], ["O", 0.1682, 0.0058, 0.6951], ["O", 0.3472, 0.1951, 0.652], ["Y", 0.9202, 0.74, 0.7499], ["O", 0.5189, 0.5035, 0.9611], ["O", 0.2427, 0.5036, 0.8372], ["O", 0.0492, 0.9468, 0.7724], ["O", 0.3503, 0.6446, 0.7204], ["O", 0.3782, 0.1089, 0.7732], ["O", 0.0025, 0.7031, 0.7052], ["O", 0.5364, 0.3855, 0.9075], ["O", 0.4198, 0.8161, 0.9055], ["Ta", 0.6888, 0.5097, 0.9348], ["O", 0.6146, 0.8276, 0.7152], ["O", 0.8831, 0.8701, 0.7083], ["Ta", 0.2165, 0.1274, 0.7734], ["O", 0.9217, 0.315, 0.9063], ["O", 0.834, 0.6555, 0.9655], ["O", 0.8607, 0.7023, 0.6502], ["O", 0.0972, 0.6825, 0.761], ["O", 0.6014, 0.4477, 0.8241], ["Y", 0.5364, 0.2984, 0.8626], ["O", 0.3232, 0.6719, 0.9631], ["Y", 0.6333, 0.813, 0.9131], ["O", 0.1676, 0.8341, 0.6525], ["O", 0.1375, 0.7295, 0.9169], ["O", 0.4849, 0.8861, 0.7744], ["O", 0.9985, 0.4945, 0.6529], ["O", 0.8269, 0.1752, 0.9642], ["O", 0.982, 0.9709, 0.8344], ["O", 0.7226, 0.004, 0.8251], ["O", 0.1577, 0.3252, 0.9619], ["O", 0.2462, 0.2709, 0.8032], ["Ta", 0.7935, 0.4202, 0.8097], ["O", 0.0536, 0.4687, 0.7146], ["O", 0.9908, 0.0043, 0.6524], ["Y", 0.3682, 0.4741, 0.7468], ["O", 0.4627, 0.5997, 0.7894], ["O", 0.227, 0.2316, 0.7397], ["Ta", 0.3335, 0.6562, 0.868], ["O", 0.5081, 0.0001, 0.6507], ["Y", 0.3287, 0.3264, 0.9338], ["Ta", 0.4693, 0.8584, 0.7341], ["O", 0.5785, 0.0529, 0.7204], ["Ta", 0.1203, 0.3481, 0.8129], ["O", 0.0199, 0.2253, 0.8463], ["Ta", 0.3198, 0.8161, 0.9401], ["Y", 0.4974, 0.6549, 0.6813], ["O", 0.9648, 0.1953, 0.7012], ["Ta", 0.8626, 0.9777, 0.8053], ["O", 0.7957, 0.3902, 0.8503], ["O", 0.3533, 0.8034, 0.8433], ["Ta", 0.5584, 0.4032, 0.6805], ["O", 0.151, 0.2309, 0.9009], ["O", 0.3101, 0.8585, 0.7138], ["O", 0.8605, 0.5318, 0.9136], ["O", 0.5189, 0.5089, 0.6478], ["O", 0.9708, 0.1553, 0.7867], ["O", 0.5045, 0.6617, 0.8739], ["O", 0.6566, 0.3494, 0.6503], ["Y", 0.5038, 0.9922, 0.8174], ["O", 0.0151, 0.5017, 0.9628], ["Y", 0.7823, 0.9875, 0.6866], ["Y", 0.1838, 0.2153, 0.6875], ["O", 0.7665, 0.3124, 0.7019], ["Ta", 0.623, 0.5831, 0.7939], ["Y", 0.7957, 0.1755, 0.8668], ["Y", 0.989, 0.8129, 0.9317], ["O", 0.6757, 0.3627, 0.9629], ["O", 0.579, 0.4686, 0.76], ["O", 0.8337, 0.6083, 0.7949], ["O", 0.3318, 0.1738, 0.9626], ["O", 0.745, 0.6915, 0.9159], ["O", 0.3347, 0.669, 0.652], ["Ta", 0.9202, 0.33, 0.6829], ["O", 0.8279, 0.1784, 0.651], ["O", 0.8325, 0.4228, 0.7578], ["O", 0.4806, 0.246, 0.708], ["O", 0.6636, 0.8301, 0.6508], ["Ta", 0.1113, 0.1027, 0.8678], ["O", 0.6788, 0.5624, 0.7008], ["Y", 0.1811, 0.6674, 0.6873], ["O", 0.2983, 0.1624, 0.8569], ["O", 0.4655, 0.9763, 0.9623], ["O", 0.1923, 0.5384, 0.8986]]}, "structure_after_r2scan": {"lattice_angstrom": [[9.228, 5.328, 0.0], [-9.228, 5.328, 0.0], [0.0, 0.0, 44.607]], "sites_fractional": [["Si", 0.9983, 0.4984, 0.6149], ["Si", 0.168, 0.8347, 0.6149], ["Si", 0.9988, 0.0019, 0.6148], ["Si", 0.1647, 0.3356, 0.6156], ["Si", 0.334, 0.6678, 0.6145], ["Si", 0.3351, 0.1712, 0.615], ["Si", 0.5051, 0.5014, 0.6123], ["Si", 0.6654, 0.8322, 0.6137], ["Si", 0.502, 0.9998, 0.6149], ["Si", 0.6655, 0.3355, 0.6139], ["Si", 0.8376, 0.6724, 0.6142], ["Si", 0.831, 0.1675, 0.6133], ["C", 0.1657, 0.6662, 0.6013], ["C", 0.3342, 0.002, 0.6013], ["C", 0.1662, 0.1687, 0.6014], ["C", 0.3346, 0.5008, 0.601], ["C", 0.4995, 0.833, 0.6], ["C", 0.5001, 0.3337, 0.5993], ["C", 0.67, 0.669, 0.5995], ["C", 0.8324, 0.0009, 0.6005], ["C", 0.6661, 0.1687, 0.6003], ["C", 0.8344, 0.5024, 0.601], ["C", 0.0036, 0.8379, 0.6002], ["C", 0.9989, 0.3341, 0.6003], ["Si", 0.1663, 0.6665, 0.5583], ["Si", 0.3333, 0.0003, 0.5585], ["Si", 0.1665, 0.1669, 0.5585], ["Si", 0.3333, 0.4999, 0.5582], ["Si", 0.4997, 0.833, 0.558], ["Si", 0.4997, 0.3329, 0.5575], ["Si", 0.6675, 0.6672, 0.5576], ["Si", 0.8332, 0.0, 0.558], ["Si", 0.6663, 0.167, 0.558], ["Si", 0.8336, 0.5004, 0.5582], ["Si", 0.001, 0.8345, 0.558], ["Si", 0.9998, 0.3335, 0.558], ["C", 0.1667, 0.5, 0.5439], ["C", 0.3333, 0.8333, 0.5439], ["C", 0.1667, 1.0, 0.5439], ["C", 0.3333, 0.3333, 0.5439], ["C", 0.5, 0.6667, 0.5439], ["C", 0.5, 0.1667, 0.5439], ["C", 0.6667, 0.5, 0.5439], ["C", 0.8333, 0.8333, 0.5439], ["C", 0.6667, 1.0, 0.5439], ["C", 0.8333, 0.3333, 0.5439], ["C", 0.0, 0.6667, 0.5439], ["C", 0.0, 0.1667, 0.5439], ["Si", 0.1667, 0.5, 0.5015], ["Si", 0.3333, 0.8333, 0.5015], ["Si", 0.1667, 1.0, 0.5015], ["Si", 0.3333, 0.3333, 0.5015], ["Si", 0.5, 0.6667, 0.5015], ["Si", 0.5, 0.1667, 0.5015], ["Si", 0.6667, 0.5, 0.5015], ["Si", 0.8333, 0.8333, 0.5015], ["Si", 0.6667, 1.0, 0.5015], ["Si", 0.8333, 0.3333, 0.5015], ["Si", 0.0, 0.6667, 0.5015], ["Si", 0.0, 0.1667, 0.5015], ["C", 0.1667, 0.6667, 0.4873], ["C", 0.3333, 0.0, 0.4873], ["C", 0.1667, 0.1667, 0.4873], ["C", 0.3333, 0.5, 0.4873], ["C", 0.5, 0.8333, 0.4873], ["C", 0.5, 0.3333, 0.4873], ["C", 0.6667, 0.6667, 0.4873], ["C", 0.8333, 0.0, 0.4873], ["C", 0.6667, 0.1667, 0.4873], ["C", 0.8333, 0.5, 0.4873], ["C", 0.0, 0.8333, 0.4873], ["C", 0.0, 0.3333, 0.4873], ["Si", 0.1667, 0.6667, 0.445], ["Si", 0.3333, 0.0, 0.445], ["Si", 0.1667, 0.1667, 0.445], ["Si", 0.3333, 0.5, 0.445], ["Si", 0.5, 0.8333, 0.445], ["Si", 0.5, 0.3333, 0.445], ["Si", 0.6667, 0.6667, 0.445], ["Si", 0.8333, 0.0, 0.445], ["Si", 0.6667, 0.1667, 0.445], ["Si", 0.8333, 0.5, 0.445], ["Si", 0.0, 0.8333, 0.445], ["Si", 0.0, 0.3333, 0.445], ["C", 1.0, 0.5, 0.431], ["C", 0.1667, 0.8333, 0.431], ["C", 0.0, 0.0, 0.431], ["C", 0.1667, 0.3333, 0.431], ["C", 0.3333, 0.6667, 0.431], ["C", 0.3333, 0.1667, 0.431], ["C", 0.5, 0.5, 0.431], ["C", 0.6667, 0.8333, 0.431], ["C", 0.5, 1.0, 0.431], ["C", 0.6667, 0.3333, 0.431], ["C", 0.8333, 0.6667, 0.431], ["C", 0.8333, 0.1667, 0.431], ["Si", 1.0, 0.5, 0.3886], ["Si", 0.1667, 0.8333, 0.3886], ["Si", 0.0, 0.0, 0.3886], ["Si", 0.1667, 0.3333, 0.3886], ["Si", 0.3333, 0.6667, 0.3886], ["Si", 0.3333, 0.1667, 0.3886], ["Si", 0.5, 0.5, 0.3886], ["Si", 0.6667, 0.8333, 0.3886], ["Si", 0.5, 1.0, 0.3886], ["Si", 0.6667, 0.3333, 0.3886], ["Si", 0.8333, 0.6667, 0.3886], ["Si", 0.8333, 0.1667, 0.3886], ["C", 0.1667, 0.6667, 0.3744], ["C", 0.3333, 0.0, 0.3744], ["C", 0.1667, 0.1667, 0.3744], ["C", 0.3333, 0.5, 0.3744], ["C", 0.5, 0.8333, 0.3744], ["C", 0.5, 0.3333, 0.3744], ["C", 0.6667, 0.6667, 0.3744], ["C", 0.8333, 0.0, 0.3744], ["C", 0.6667, 0.1667, 0.3744], ["C", 0.8333, 0.5, 0.3744], ["C", 0.0, 0.8333, 0.3744], ["C", 0.0, 0.3333, 0.3744], ["H", 0.1667, 0.6667, 0.3504], ["H", 0.3333, 0.0, 0.3504], ["H", 0.1667, 0.1667, 0.3504], ["H", 0.3333, 0.5, 0.3504], ["H", 0.5, 0.8333, 0.3504], ["H", 0.5, 0.3333, 0.3504], ["H", 0.6667, 0.6667, 0.3504], ["H", 0.8333, 0.0, 0.3504], ["H", 0.6667, 0.1667, 0.3504], ["H", 0.8333, 0.5, 0.3504], ["H", 0.0, 0.8333, 0.3504], ["H", 0.0, 0.3333, 0.3504], ["Si", 0.0003, 0.4962, 0.0007], ["Si", 0.1668, 0.8347, 0.002], ["Si", 0.9975, 0.9955, 0.9991], ["Si", 0.1629, 0.3282, 0.9989], ["Si", 0.3324, 0.6648, 0.0014], ["Si", 0.3321, 0.1656, 0.9991], ["Si", 0.5045, 0.4999, 0.999], ["Si", 0.6664, 0.8331, 0.9981], ["Si", 0.4953, 0.9966, 0.9997], ["Si", 0.6669, 0.3331, 1.0], ["Si", 0.8332, 0.6621, 0.0021], ["Si", 0.8298, 0.1644, 1.0], ["C", 0.1659, 0.6653, 0.0144], ["C", 0.3331, 0.0007, 0.0145], ["C", 0.1644, 0.1634, 0.0135], ["C", 0.3337, 0.4972, 0.0123], ["C", 0.4993, 0.8319, 0.0137], ["C", 0.4998, 0.3327, 0.0137], ["C", 0.6667, 0.6663, 0.0137], ["C", 0.8323, 0.9979, 0.0136], ["C", 0.6623, 0.1639, 0.0132], ["C", 0.8345, 0.4963, 0.0149], ["C", 0.9989, 0.8313, 0.0144], ["C", 0.9997, 0.3311, 0.0142], ["Si", 0.1663, 0.6662, 0.0568], ["Si", 0.3337, 0.0008, 0.0566], ["Si", 0.1658, 0.1659, 0.0559], ["Si", 0.3336, 0.4991, 0.0559], ["Si", 0.5003, 0.8334, 0.0562], ["Si", 0.4999, 0.3333, 0.0561], ["Si", 0.6663, 0.6667, 0.0561], ["Si", 0.8332, 0.9994, 0.0559], ["Si", 0.6653, 0.1659, 0.056], ["Si", 0.8335, 0.4988, 0.0568], ["Si", 0.9998, 0.8335, 0.0567], ["Si", 0.0, 0.3326, 0.0563], ["C", 0.1667, 0.5, 0.0704], ["C", 0.3333, 0.8333, 0.0704], ["C", 0.1667, 1.0, 0.0704], ["C", 0.3333, 0.3333, 0.0704], ["C", 0.5, 0.6667, 0.0704], ["C", 0.5, 0.1667, 0.0704], ["C", 0.6667, 0.5, 0.0704], ["C", 0.8333, 0.8333, 0.0704], ["C", 0.6667, 1.0, 0.0704], ["C", 0.8333, 0.3333, 0.0704], ["C", 0.0, 0.6667, 0.0704], ["C", 0.0, 0.1667, 0.0704], ["Si", 0.1667, 0.5, 0.1129], ["Si", 0.3333, 0.8333, 0.1129], ["Si", 0.1667, 1.0, 0.1129], ["Si", 0.3333, 0.3333, 0.1129], ["Si", 0.5, 0.6667, 0.1129], ["Si", 0.5, 0.1667, 0.1129], ["Si", 0.6667, 0.5, 0.1129], ["Si", 0.8333, 0.8333, 0.1129], ["Si", 0.6667, 1.0, 0.1129], ["Si", 0.8333, 0.3333, 0.1129], ["Si", 0.0, 0.6667, 0.1129], ["Si", 0.0, 0.1667, 0.1129], ["C", 0.1667, 0.6667, 0.127], ["C", 0.3333, 0.0, 0.127], ["C", 0.1667, 0.1667, 0.127], ["C", 0.3333, 0.5, 0.127], ["C", 0.5, 0.8333, 0.127], ["C", 0.5, 0.3333, 0.127], ["C", 0.6667, 0.6667, 0.127], ["C", 0.8333, 0.0, 0.127], ["C", 0.6667, 0.1667, 0.127], ["C", 0.8333, 0.5, 0.127], ["C", 0.0, 0.8333, 0.127], ["C", 0.0, 0.3333, 0.127], ["Si", 0.1667, 0.6667, 0.1693], ["Si", 0.3333, 0.0, 0.1693], ["Si", 0.1667, 0.1667, 0.1693], ["Si", 0.3333, 0.5, 0.1693], ["Si", 0.5, 0.8333, 0.1693], ["Si", 0.5, 0.3333, 0.1693], ["Si", 0.6667, 0.6667, 0.1693], ["Si", 0.8333, 0.0, 0.1693], ["Si", 0.6667, 0.1667, 0.1693], ["Si", 0.8333, 0.5, 0.1693], ["Si", 0.0, 0.8333, 0.1693], ["Si", 0.0, 0.3333, 0.1693], ["C", 1.0, 0.5, 0.1833], ["C", 0.1667, 0.8333, 0.1833], ["C", 0.0, 0.0, 0.1833], ["C", 0.1667, 0.3333, 0.1833], ["C", 0.3333, 0.6667, 0.1833], ["C", 0.3333, 0.1667, 0.1833], ["C", 0.5, 0.5, 0.1833], ["C", 0.6667, 0.8333, 0.1833], ["C", 0.5, 1.0, 0.1833], ["C", 0.6667, 0.3333, 0.1833], ["C", 0.8333, 0.6667, 0.1833], ["C", 0.8333, 0.1667, 0.1833], ["Si", 1.0, 0.5, 0.2258], ["Si", 0.1667, 0.8333, 0.2258], ["Si", 0.0, 0.0, 0.2258], ["Si", 0.1667, 0.3333, 0.2258], ["Si", 0.3333, 0.6667, 0.2258], ["Si", 0.3333, 0.1667, 0.2258], ["Si", 0.5, 0.5, 0.2258], ["Si", 0.6667, 0.8333, 0.2258], ["Si", 0.5, 1.0, 0.2258], ["Si", 0.6667, 0.3333, 0.2258], ["Si", 0.8333, 0.6667, 0.2258], ["Si", 0.8333, 0.1667, 0.2258], ["C", 0.1667, 0.6667, 0.2399], ["C", 0.3333, 0.0, 0.2399], ["C", 0.1667, 0.1667, 0.2399], ["C", 0.3333, 0.5, 0.2399], ["C", 0.5, 0.8333, 0.2399], ["C", 0.5, 0.3333, 0.2399], ["C", 0.6667, 0.6667, 0.2399], ["C", 0.8333, 0.0, 0.2399], ["C", 0.6667, 0.1667, 0.2399], ["C", 0.8333, 0.5, 0.2399], ["C", 0.0, 0.8333, 0.2399], ["C", 0.0, 0.3333, 0.2399], ["H", 0.1667, 0.6667, 0.2639], ["H", 0.3333, 0.0, 0.2639], ["H", 0.1667, 0.1667, 0.2639], ["H", 0.3333, 0.5, 0.2639], ["H", 0.5, 0.8333, 0.2639], ["H", 0.5, 0.3333, 0.2639], ["H", 0.6667, 0.6667, 0.2639], ["H", 0.8333, 0.0, 0.2639], ["H", 0.6667, 0.1667, 0.2639], ["H", 0.8333, 0.5, 0.2639], ["H", 0.0, 0.8333, 0.2639], ["H", 0.0, 0.3333, 0.2639], ["O", 0.0671, 0.9296, 0.8917], ["Y", 0.5946, 0.2319, 0.7468], ["Y", 0.9573, 0.1398, 0.9341], ["O", 0.8117, 0.0045, 0.8979], ["Ta", 0.9968, 0.8356, 0.6796], ["Ta", 0.0182, 0.4937, 0.9214], ["O", 0.9937, 0.9827, 0.962], ["Ta", 0.0289, 0.4684, 0.7567], ["O", 0.1722, 0.8388, 0.965], ["O", 0.4045, 0.4294, 0.6979], ["O", 0.1798, 0.4355, 0.7719], ["Y", 0.3857, 0.0336, 0.6834], ["O", 0.6596, 0.8328, 0.962], ["O", 0.9764, 0.3902, 0.8044], ["O", 0.5873, 0.095, 0.8611], ["O", 0.1527, 0.3378, 0.6519], ["O", 0.7563, 0.7676, 0.785], ["O", 0.6343, 0.2075, 0.7992], ["O", 0.1653, 0.0009, 0.696], ["O", 0.344, 0.1865, 0.6518], ["Y", 0.9011, 0.7107, 0.7469], ["O", 0.5185, 0.4984, 0.961], ["O", 0.2483, 0.4881, 0.8389], ["O", 0.0312, 0.926, 0.7705], ["O", 0.3487, 0.6345, 0.7207], ["O", 0.3596, 0.1024, 0.7669], ["O", 0.0042, 0.6965, 0.7042], ["O", 0.5386, 0.3706, 0.9081], ["O", 0.4194, 0.804, 0.9065], ["Ta", 0.6873, 0.4999, 0.9352], ["O", 0.6108, 0.8258, 0.7139], ["O", 0.8764, 0.8542, 0.7077], ["Ta", 0.1976, 0.1167, 0.7699], ["O", 0.9248, 0.3043, 0.9066], ["O", 0.8336, 0.6485, 0.9658], ["O", 0.8572, 0.695, 0.6504], ["O", 0.0772, 0.6531, 0.7603], ["O", 0.6043, 0.4268, 0.8267], ["Y", 0.5499, 0.2743, 0.8642], ["O", 0.3227, 0.6689, 0.9635], ["Y", 0.6359, 0.8061, 0.9143], ["O", 0.1656, 0.83, 0.6524], ["O", 0.1344, 0.715, 0.9177], ["O", 0.4745, 0.8663, 0.7746], ["O", 0.9953, 0.4867, 0.6528], ["O", 0.8266, 0.1684, 0.9644], ["O", 0.9966, 0.9512, 0.8338], ["O", 0.7447, 0.9868, 0.8238], ["O", 0.1597, 0.3207, 0.9619], ["O", 0.2581, 0.2629, 0.8013], ["Ta", 0.7914, 0.3906, 0.8093], ["O", 0.053, 0.4562, 0.714], ["O", 0.9902, 0.9977, 0.6523], ["Y", 0.3749, 0.4689, 0.7472], ["O", 0.4644, 0.5798, 0.7919], ["O", 0.2158, 0.2324, 0.7378], ["Ta", 0.3368, 0.6403, 0.8699], ["O", 0.5067, 0.9956, 0.6508], ["Y", 0.3301, 0.3199, 0.9333], ["Ta", 0.4624, 0.848, 0.7339], ["O", 0.5636, 0.0438, 0.7215], ["Ta", 0.1331, 0.3381, 0.8131], ["O", 0.0361, 0.2072, 0.8459], ["Ta", 0.3203, 0.8119, 0.9406], ["Y", 0.4906, 0.6514, 0.6799], ["O", 0.9666, 0.1863, 0.7001], ["Ta", 0.8828, 0.9552, 0.8034], ["O", 0.8011, 0.3659, 0.8502], ["O", 0.3621, 0.7876, 0.8448], ["Ta", 0.5733, 0.4051, 0.6818], ["O", 0.1515, 0.2099, 0.9013], ["O", 0.3041, 0.8452, 0.7129], ["O", 0.8561, 0.5171, 0.9138], ["O", 0.5276, 0.5078, 0.649], ["O", 0.9934, 0.1391, 0.7859], ["O", 0.504, 0.6414, 0.8775], ["O", 0.6602, 0.3453, 0.6506], ["Y", 0.5246, 0.9664, 0.8191], ["O", 0.0118, 0.4945, 0.9633], ["Y", 0.7863, 0.9793, 0.6854], ["Y", 0.1921, 0.2148, 0.6862], ["O", 0.7649, 0.2962, 0.7018], ["Ta", 0.6218, 0.5583, 0.7962], ["Y", 0.8148, 0.1615, 0.8663], ["Y", 0.9878, 0.8043, 0.9318], ["O", 0.6747, 0.3555, 0.9635], ["O", 0.5747, 0.4464, 0.7616], ["O", 0.8287, 0.5751, 0.7942], ["O", 0.332, 0.1704, 0.9628], ["O", 0.7458, 0.6835, 0.9165], ["O", 0.332, 0.6656, 0.6516], ["Ta", 0.9184, 0.3187, 0.682], ["O", 0.8268, 0.1685, 0.6506], ["O", 0.8263, 0.3774, 0.7599], ["O", 0.4801, 0.2408, 0.7068], ["O", 0.6609, 0.8239, 0.6504], ["Ta", 0.1234, 0.0865, 0.8678], ["O", 0.7, 0.5451, 0.706], ["Y", 0.1754, 0.6563, 0.6865], ["O", 0.3118, 0.1485, 0.8583], ["O", 0.4661, 0.9719, 0.9625], ["O", 0.1922, 0.5254, 0.8997]]}, "definitions": "The barrier for holes is the channel's valence edge less the insulator's, and that for electrons is the insulator's conduction edge less the channel's. By our own rule, the glass's valence edge passes over one filled level for every 20 anions, which in oxides usually puts it 0.2 to 0.7 eV under the highest, and with nitrogen can put it further. Its conduction edge passes over up to as many empty levels that are spread over fewer than ten atoms.", "run_times": ["r²SCAN and HSE06 on the channel's crystal (8 atoms): 8 s on 16 vCPUs (Intel Xeon).", "melt, quench and vibrations of the glass with PET-MAD, 6 runs (96 atoms): 1,339 to 1,531 s each on 4 vCPUs (AMD EPYC).", "r²SCAN relaxation of the glass in the DFT code, 6 runs (96 atoms): 94 to 526 s each on 16 vCPUs (AMD EPYC, Intel Xeon).", "levels of the glass in the DFT code, once with HSE06 and twice with dielectric-dependent PBE0, 6 runs (96 atoms): 187 to 313 s each on 16 vCPUs (AMD EPYC, Intel Xeon).", "melt and quench of the insulator on the channel with PET-MAD, 10 runs (270 atoms): 645 to 1,367 s each on 16 vCPUs (AMD EPYC, Intel Xeon).", "r²SCAN relaxation of the stack in the DFT code, 10 runs (366 atoms): 173 to 616 s each on 16 vCPUs (AMD EPYC, Intel Xeon)."]}